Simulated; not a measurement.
{"series": "surface segregation, as the strain changes (dopant: Zn; its sublattice: cation sites; crystal: GaAs; face: (001)-c(4×4)β; cover: none)", "what_changes": "the strain", "about": "These values are gathered from the members' own records, and the series may have further members that aren't given here. A pair of members is compared in the methods that have both. The methods disagree on it if two put it in opposite orders, each by more than any stated margin, and it's otherwise too close to tell if one is within that margin. Signs are counted likewise. A percentage is null where the mean size is within the margin. Agreement between methods doesn't show that they're right.", "quantities": [{"quantity": "the segregation energy from a deep layer to the lowest site in the outermost layer of the atoms that it replaces, with any cover left in place, in eV", "methods_and_checks": ["Plane-wave PAW DFT on slabs in the DFT code, with no zero-point terms. The structures were relaxed with r²SCAN+rVV10, and any other method is a single point on those. This sort of step missed our check against measurements. Against 6 measured segregation enthalpies on Si(001) and Ge(001), r²SCAN+rVV10 was off by 0.29 eV on average (53% of their mean size), and too low in 4. On the same structures the error was 0.30 eV (53%) in HSE06-D3(BJ), 0.26 eV (47%) in rev-vdW-DF2, 0.28 eV (51%) in RPBE. Of 9 differences over 0.3 eV between those cases, r²SCAN+rVV10 had the right sign in 8, and was off by 0.39 eV (72%) on average. The references are all one laboratory's, from growth that may not have reached equilibrium, and no compound was checked. RPBE has no dispersion term, so can put a state that dispersion binds, as it does a large adsorbed molecule, far too high. The methods' agreement is therefore also counted without it. "], "members": [{"member": "strained by −3.0% in its plane", "note": "The program warned of one of its states in HSE06-D3(BJ).", "r²SCAN+rVV10": 0.02, "HSE06-D3(BJ)": -0.02, "rev-vdW-DF2": 0.08, "RPBE": 0.06}, {"member": "none", "note": "Its own record lists a doubt.", "r²SCAN+rVV10": -0.25, "HSE06-D3(BJ)": -0.48, "rev-vdW-DF2": 0.0, "RPBE": -0.01}, {"member": "strained by +3.0% in its plane", "note": "Its own record lists a doubt. The program warned of one of its states in HSE06-D3(BJ).", "r²SCAN+rVV10": -0.35, "HSE06-D3(BJ)": -0.55, "rev-vdW-DF2": -0.18, "RPBE": -0.25}], "agreement": {"margin": 0.03, "all methods but RPBE": {"on_each_member's_sign": {"agree": 1, "disagree": 0, "too_close_to_tell": 2}, "on_each_pair's_order": {"agree": 3, "disagree": 0}}, "all methods": {"on_each_member's_sign": {"agree": 1, "disagree": 0, "too_close_to_tell": 2}, "on_each_pair's_order": {"agree": 3, "disagree": 0}}, "HSE06-D3(BJ) against r²SCAN+rVV10": {"on_each_member's_sign": {"agree": 2, "disagree": 0, "too_close_to_tell": 1}, "on_each_pair's_order": {"agree": 3, "disagree": 0}, "mean_difference": -0.157, "mean_absolute_difference_as_percent_of_the_mean_size": 75.8, "mean_absolute_difference_in_changes_between_members_as_percent_of_their_mean_size": 51.4}, "rev-vdW-DF2 against r²SCAN+rVV10": {"on_each_member's_sign": {"agree": 1, "disagree": 0, "too_close_to_tell": 2}, "on_each_pair's_order": {"agree": 3, "disagree": 0}, "mean_difference": 0.16, "mean_absolute_difference_as_percent_of_the_mean_size": 77.4, "mean_absolute_difference_in_changes_between_members_as_percent_of_their_mean_size": 51.4}, "RPBE against r²SCAN+rVV10": {"on_each_member's_sign": {"agree": 1, "disagree": 0, "too_close_to_tell": 2}, "on_each_pair's_order": {"agree": 3, "disagree": 0}, "mean_difference": 0.127, "mean_absolute_difference_as_percent_of_the_mean_size": 61.3, "mean_absolute_difference_in_changes_between_members_as_percent_of_their_mean_size": 54.1}}}, {"quantity": "the segregation energy from a deep layer to the lowest site in the second outermost layer of the atoms that it replaces, with any cover left in place, in eV", "methods_and_checks": ["Plane-wave PAW DFT on slabs in the DFT code, with no zero-point terms. The structures were relaxed with r²SCAN+rVV10, and any other method is a single point on those. This sort of step missed our check against measurements. Against 6 measured segregation enthalpies on Si(001) and Ge(001), r²SCAN+rVV10 was off by 0.29 eV on average (53% of their mean size), and too low in 4. On the same structures the error was 0.30 eV (53%) in HSE06-D3(BJ), 0.26 eV (47%) in rev-vdW-DF2, 0.28 eV (51%) in RPBE. Of 9 differences over 0.3 eV between those cases, r²SCAN+rVV10 had the right sign in 8, and was off by 0.39 eV (72%) on average. The references are all one laboratory's, from growth that may not have reached equilibrium, and no compound was checked. RPBE has no dispersion term, so can put a state that dispersion binds, as it does a large adsorbed molecule, far too high. The methods' agreement is therefore also counted without it. "], "members": [{"member": "strained by −3.0% in its plane", "note": "The program warned of one of its states in HSE06-D3(BJ).", "r²SCAN+rVV10": 0.0, "HSE06-D3(BJ)": -0.01, "rev-vdW-DF2": 0.0, "RPBE": -0.01}, {"member": "none", "note": "Its own record lists a doubt. The program warned of one of its states in HSE06-D3(BJ).", "r²SCAN+rVV10": -0.02, "HSE06-D3(BJ)": -0.08, "rev-vdW-DF2": 0.08, "RPBE": 0.12}, {"member": "strained by +3.0% in its plane", "note": "Its own record lists a doubt. The program warned of one of its states in HSE06-D3(BJ).", "r²SCAN+rVV10": -0.1, "HSE06-D3(BJ)": -0.15, "rev-vdW-DF2": -0.06, "RPBE": -0.06}], "agreement": {"margin": 0.03, "all methods but RPBE": {"on_each_member's_sign": {"agree": 1, "disagree": 1, "too_close_to_tell": 1}, "on_each_pair's_order": {"agree": 2, "disagree": 1}}, "all methods": {"on_each_member's_sign": {"agree": 1, "disagree": 1, "too_close_to_tell": 1}, "on_each_pair's_order": {"agree": 2, "disagree": 1}}, "HSE06-D3(BJ) against r²SCAN+rVV10": {"on_each_member's_sign": {"agree": 1, "disagree": 0, "too_close_to_tell": 2}, "on_each_pair's_order": {"agree": 2, "disagree": 0, "too_close_to_tell": 1}, "mean_difference": -0.04, "mean_absolute_difference_as_percent_of_the_mean_size": 100.0, "mean_absolute_difference_in_changes_between_members_as_percent_of_their_mean_size": 50.0}, "rev-vdW-DF2 against r²SCAN+rVV10": {"on_each_member's_sign": {"agree": 1, "disagree": 0, "too_close_to_tell": 2}, "on_each_pair's_order": {"agree": 2, "disagree": 0, "too_close_to_tell": 1}, "mean_difference": 0.0467, "mean_absolute_difference_as_percent_of_the_mean_size": 116.7, "mean_absolute_difference_in_changes_between_members_as_percent_of_their_mean_size": 100.0}, "RPBE against r²SCAN+rVV10": {"on_each_member's_sign": {"agree": 1, "disagree": 0, "too_close_to_tell": 2}, "on_each_pair's_order": {"agree": 2, "disagree": 0, "too_close_to_tell": 1}, "mean_difference": 0.0567, "mean_absolute_difference_as_percent_of_the_mean_size": 158.3, "mean_absolute_difference_in_changes_between_members_as_percent_of_their_mean_size": 150.0}}}]}